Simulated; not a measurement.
{"formula": "CrNi5Pt2", "space_group": "Pbam", "property": "magnetic ground state among collinear orders", "method": {"name": "r²SCAN", "program": "dft", "known_error": "On metals of V to Ni other than oxides and halides in our tests, it told rightly whether a magnet has a net moment or is an antiferromagnet in 82 of 96, made strong magnets' net moments 14% too large on average, and gave moments to 13 of 22 that have no magnetic order. Its competing phases and elements may have used any of our builds. Put on one zero, their energies agreed within 0.13 meV per atom in nine of ten, but about one magnetic run in fifty ended in another state."}, "notes": ["The moments are spins alone, and a site's is that within a sphere whose radius is about 0.4 of its atom's shortest bond.", "A label such as Ni1 counts that element's sites, in the structure's order.", "The values with spin–orbit coupling rest on a further run, with no atom moved and the spins started along c. All the others leave it out.", "Moments that are too large can reverse the polarisation's sign, as they do in iron.", "r²SCAN puts the magnetic metals Cr, Fe and Co too low in energy beside many of their compounds, so one that has been made can seem unstable, most of all where that element is among its competing phases.", "In our tests r²SCAN made most magnetic metals' net moments too large, a few by over half. A weak moment can be several times too large, and even a large one may not be real."], "caution": "Some of these results are doubtful; see the notes after them.", "structure": {"cell": {"a": 5.157, "b": 10.349, "c": 3.651}, "sites": [["Cr", "2a", 0, 0, 0], ["Ni", "2c", 0, 0.5, 0], ["Ni", "4g", -0.0016, 0.2495, 0], ["Ni", "4h", 0.2467, 0.6263, 0.5], ["Pt", "4h", 0.2485, 0.3741, 0.5]], "relaxed_in": "r²SCAN", "starting_structure": "a calculated one from the Alexandria database"}, "values": {"magnetic_order": "ferrimagnetic", "kind_of_order_is_decided_in_this_method": true, "net_moment_μB_per_formula_unit": 3.92, "magnetisation_T": 0.47, "site_moments_μB": {"Cr": [2.77, -2.84], "Ni1": 0.75, "Ni2": [0.87, 0.75], "Ni3": 0.72, "Pt": 0.23}, "spin_polarisation_at_fermi_level_percent": -52, "with_spin_orbit": {"sizes_of_spin_moments_μB": {"Cr": 2.79, "Ni": {"from": 0.7, "to": 0.85}, "Pt": 0.23}, "net_spin_moment_μB_per_formula_unit": 3.82}, "without_it_on_the_same_k_points": {"sizes_of_spin_moments_μB": {"Cr": 2.81, "Ni": {"from": 0.72, "to": 0.87}, "Pt": 0.24}, "net_spin_moment_μB_per_formula_unit": 3.92}, "list_of_orders": [{"order": "the ground state's order (spins opposed in all of the Cr–Cr pairs at 3.65 Å, none at 5.15 Å and none at 5.79 Å)", "energy_meV_per_magnetic_atom": -8.3}, {"order": "parallel spins on Cr with Ni1, Ni2 and Ni3 opposed", "energy_meV_per_magnetic_atom": -1.7}, {"order": "spins opposed in all of the Cr–Cr pairs at 3.65 Å, all at 5.15 Å and half at 5.79 Å", "energy_meV_per_magnetic_atom": -1.1}, {"order": "parallel spins", "energy_meV_per_magnetic_atom": 0}]}, "ground_state": {"method": "r²SCAN", "program": "dft", "energy_above_hull_meV_per_atom": 53}, "notes_on_the_results": {"notes": ["By their coarse meshes of k-points, the list's energies can be several meV off.", "The polarisation is averaged over about 0.1 eV, and is negative since it favours the minority spin.", "Spins are opposed in half of the Cr–Ni1 pairs at 2.58 Å and in none of the Ni2–Ni2 pairs at 2.58 Å.", "This is the lowest state found from 11 collinear starts. The list's distances and energies, per Cr or Ni atom, are from rougher runs with fewer k-points, on the structure relaxed from parallel spins. With the two compared states relaxed and with the full k-points, this state lies 5.4 meV per Cr or Ni atom below the state whose large Cr spins are parallel. The list leaves out further states.", "In its magnetic order, a distortion shifts atoms by up to 0.01 Å, which is averaged out in the structure that is given."]}}